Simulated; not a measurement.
{"formula": "Mg10Si3O14F4", "space_group": "Pnnm", "property": "Raman spectrum", "method": {"name": "harmonic modes at Γ, from force constants, Born charges and Raman tensors by perturbation theory in r²SCAN, with Placzek's formula for a powder's areas at 532 nm and 300 K, off resonance", "program": "The DFT code, with our own scripts for the modes, their symmetries and their areas", "known_error": "In our tests on 40 insulators, half of 110 measured Raman lines were met within 1.4%, and nine in ten within 7%; the line of largest area was the one that is measured strongest in 8 of 10 crystals (whose spectra we took from memory), and no efficiency was set against a measured one."}, "notes": ["Strongest means of largest area. Widths aren't calculated, and a narrow line may stand taller.", "Only a few kinds of bond are examined in naming a mode's motion, so it may also stretch others.", "The remaining notes are on the crystal's structure and ground state.", "The measured crystal that matches it was made under high pressure, and may be only metastable at normal pressure.", "The gap in r²SCAN is typically 20 to 30% too narrow, by our tests."], "caution": "Some of these results are doubtful; see the notes after them.", "values": {"lines_allowed_by_symmetry": 90, "strongest_line_cm-1": 692, "strongest_line_percent_of_area": 18, "strongest_line_efficiency_1e-9_per_cm_per_sr": 5.1, "total_efficiency_1e-9_per_cm_per_sr": 28, "lines": [{"frequency_cm-1": 125, "symmetry": "B2g", "area_percent_of_strongest": "<1", "kinetic_energy_and_motion": "Mg 44%, F 34%, O 18%"}, {"frequency_cm-1": 127, "symmetry": "Ag", "area_percent_of_strongest": 4, "kinetic_energy_and_motion": "Mg 45%, F 30%, O 19%"}, {"frequency_cm-1": 162, "symmetry": "B3g", "area_percent_of_strongest": "<1", "kinetic_energy_and_motion": "Mg 63%, O 25%"}, {"frequency_cm-1": 187, "symmetry": "B3g", "area_percent_of_strongest": 1, "kinetic_energy_and_motion": "F 48%, Mg 37%"}, {"frequency_cm-1": 190, "symmetry": "B3g", "area_percent_of_strongest": "<1", "kinetic_energy_and_motion": "F 56%, Mg 38%"}, {"frequency_cm-1": 195, "symmetry": "B2g", "area_percent_of_strongest": "<1", "kinetic_energy_and_motion": "Mg 58%, F 24%, O 16%"}, {"frequency_cm-1": 198, "symmetry": "B1g", "area_percent_of_strongest": "<1", "kinetic_energy_and_motion": "Mg 47%, F 31%, O 22%"}, {"frequency_cm-1": 202, "symmetry": "Ag", "area_percent_of_strongest": 23, "kinetic_energy_and_motion": "F 67%, Mg 19%"}, {"frequency_cm-1": 211, "symmetry": "B1g", "area_percent_of_strongest": "<1", "kinetic_energy_and_motion": "F 46%, Mg 30%, O 18%"}, {"frequency_cm-1": 221, "symmetry": "Ag", "area_percent_of_strongest": 21, "kinetic_energy_and_motion": "O 55%, Mg 19%, Si 19%"}, {"frequency_cm-1": 223, "symmetry": "B2g", "area_percent_of_strongest": 4, "kinetic_energy_and_motion": "F 55%, Mg 35%"}, {"frequency_cm-1": 224, "symmetry": "B3g", "area_percent_of_strongest": "<1", "kinetic_energy_and_motion": "Mg 57%, O 27%"}, {"frequency_cm-1": 225, "symmetry": "B1g", "area_percent_of_strongest": "<1", "kinetic_energy_and_motion": "O 55%, Si 19%, Mg 17%"}, {"frequency_cm-1": 237, "symmetry": "B2g", "area_percent_of_strongest": "<1", "kinetic_energy_and_motion": "Mg 59%, O 33%"}, {"frequency_cm-1": 245, "symmetry": "B2g", "area_percent_of_strongest": "<1", "kinetic_energy_and_motion": "Mg 69%, O 23%"}, {"frequency_cm-1": 256, "symmetry": "B1g", "area_percent_of_strongest": "<1", "kinetic_energy_and_motion": "Mg 59%, F 22%"}, {"frequency_cm-1": 257, "symmetry": "Ag", "area_percent_of_strongest": 8, "kinetic_energy_and_motion": "Mg 48%, F 29%"}, {"frequency_cm-1": 258, "symmetry": "B3g", "area_percent_of_strongest": "<1", "kinetic_energy_and_motion": "Mg 56%, F 25%, O 17%"}, {"frequency_cm-1": 263, "symmetry": "B2g", "area_percent_of_strongest": "<1", "kinetic_energy_and_motion": "Mg 51%, O 21%, Si 19%"}, {"frequency_cm-1": 267, "symmetry": "B1g", "area_percent_of_strongest": "<1", "kinetic_energy_and_motion": "F 37%, Mg 37%, O 15%"}, {"frequency_cm-1": 279, "symmetry": "B3g", "area_percent_of_strongest": 1, "kinetic_energy_and_motion": "Mg 46%, O 30%, Si 17%"}, {"frequency_cm-1": 286, "symmetry": "Ag", "area_percent_of_strongest": "<1", "kinetic_energy_and_motion": "Mg 53%, F 19%, O 19%"}, {"frequency_cm-1": 289, "symmetry": "B3g", "area_percent_of_strongest": "<1", "kinetic_energy_and_motion": "Mg 58%, O 21%, F 18%"}, {"frequency_cm-1": 293, "symmetry": "B1g", "area_percent_of_strongest": 1, "kinetic_energy_and_motion": "O 44%, Mg 36%, Si 17%"}, {"frequency_cm-1": 312, "symmetry": "Ag", "area_percent_of_strongest": 8, "kinetic_energy_and_motion": "O 52%, Mg 42%"}, {"frequency_cm-1": 314, "symmetry": "B2g", "area_percent_of_strongest": 1, "kinetic_energy_and_motion": "Mg 57%, F 36%"}, {"frequency_cm-1": 335, "symmetry": "Ag", "area_percent_of_strongest": "<1", "kinetic_energy_and_motion": "Mg 40%, O 40%, Si 15%"}, {"frequency_cm-1": 339, "symmetry": "B1g", "area_percent_of_strongest": "<1", "kinetic_energy_and_motion": "O 55%, Mg 31%"}, {"frequency_cm-1": 350, "symmetry": "B2g", "area_percent_of_strongest": "<1", "kinetic_energy_and_motion": "O 58%, Mg 37%; stretches Mg–O"}, {"frequency_cm-1": 353, "symmetry": "B3g", "area_percent_of_strongest": "<1", "kinetic_energy_and_motion": "Mg 55%, O 41%"}, {"frequency_cm-1": 355, "symmetry": "Ag", "area_percent_of_strongest": 3, "kinetic_energy_and_motion": "O 65%, Mg 26%; stretches Mg–O"}, {"frequency_cm-1": 356, "symmetry": "B2g", "area_percent_of_strongest": "<1", "kinetic_energy_and_motion": "O 64%, Mg 35%; stretches Mg–O"}, {"frequency_cm-1": 357, "symmetry": "B3g", "area_percent_of_strongest": "<1", "kinetic_energy_and_motion": "O 65%, Mg 34%; stretches Mg–O"}, {"frequency_cm-1": 360, "symmetry": "B3g", "area_percent_of_strongest": 1, "kinetic_energy_and_motion": "O 49%, Mg 44%"}, {"frequency_cm-1": 362, "symmetry": "B1g", "area_percent_of_strongest": 2, "kinetic_energy_and_motion": "Mg 46%, O 43%; stretches Mg–O"}, {"frequency_cm-1": 368, "symmetry": "B1g", "area_percent_of_strongest": "<1", "kinetic_energy_and_motion": "O 66%, Mg 24%; turns SiO₆ groups"}, {"frequency_cm-1": 370, "symmetry": "Ag", "area_percent_of_strongest": "<1", "kinetic_energy_and_motion": "O 51%, Mg 35%"}, {"frequency_cm-1": 380, "symmetry": "Ag", "area_percent_of_strongest": 5, "kinetic_energy_and_motion": "Mg 49%, O 47%; stretches Mg–O"}, {"frequency_cm-1": 384, "symmetry": "B2g", "area_percent_of_strongest": "<1", "kinetic_energy_and_motion": "O 72%, Mg 26%; stretches Mg–O"}, {"frequency_cm-1": 385, "symmetry": "B3g", "area_percent_of_strongest": "<1", "kinetic_energy_and_motion": "Mg 71%, O 26%; stretches Mg–O"}, {"frequency_cm-1": 388, "symmetry": "B1g", "area_percent_of_strongest": 3, "kinetic_energy_and_motion": "O 62%, Mg 34%; stretches Mg–O"}, {"frequency_cm-1": 398, "symmetry": "B2g", "area_percent_of_strongest": "<1", "kinetic_energy_and_motion": "Mg 61%, O 33%; stretches Mg–O"}, {"frequency_cm-1": 400, "symmetry": "B3g", "area_percent_of_strongest": "<1", "kinetic_energy_and_motion": "O 78%, Mg 17%; stretches Mg–O"}, {"frequency_cm-1": 402, "symmetry": "B2g", "area_percent_of_strongest": "<1", "kinetic_energy_and_motion": "O 58%, Mg 42%"}, {"frequency_cm-1": 406, "symmetry": "B2g", "area_percent_of_strongest": "<1", "kinetic_energy_and_motion": "O 63%, Mg 29%; stretches Mg–O"}, {"frequency_cm-1": 418, "symmetry": "B1g", "area_percent_of_strongest": "<1", "kinetic_energy_and_motion": "Mg 57%, O 38%; stretches Mg–O"}, {"frequency_cm-1": 420, "symmetry": "Ag", "area_percent_of_strongest": 22, "kinetic_energy_and_motion": "Mg 70%, F 16%"}, {"frequency_cm-1": 426, "symmetry": "B3g", "area_percent_of_strongest": "<1", "kinetic_energy_and_motion": "Mg 64%, O 33%; stretches Mg–O"}, {"frequency_cm-1": 427, "symmetry": "B2g", "area_percent_of_strongest": "<1", "kinetic_energy_and_motion": "Mg 78%, O 19%; stretches Mg–O"}, {"frequency_cm-1": 432, "symmetry": "Ag", "area_percent_of_strongest": 19, "kinetic_energy_and_motion": "O 56%, Mg 36%"}, {"frequency_cm-1": 433, "symmetry": "B3g", "area_percent_of_strongest": "<1", "kinetic_energy_and_motion": "O 55%, Mg 42%; stretches Mg–O"}, {"frequency_cm-1": 441, "symmetry": "Ag", "area_percent_of_strongest": 14, "kinetic_energy_and_motion": "Mg 50%, O 27%, F 22%"}, {"frequency_cm-1": 446, "symmetry": "B3g", "area_percent_of_strongest": 1, "kinetic_energy_and_motion": "Mg 37%, F 32%, O 31%; stretches Mg–F and Mg–O"}, {"frequency_cm-1": 446, "symmetry": "B2g", "area_percent_of_strongest": "<1", "kinetic_energy_and_motion": "Mg 38%, O 34%, F 28%; stretches Mg–F and Mg–O"}, {"frequency_cm-1": 454, "symmetry": "B1g", "area_percent_of_strongest": "<1", "kinetic_energy_and_motion": "Mg 50%, F 37%; stretches Mg–F and Mg–O"}, {"frequency_cm-1": 461, "symmetry": "Ag", "area_percent_of_strongest": 2, "kinetic_energy_and_motion": "Mg 48%, O 40%"}, {"frequency_cm-1": 467, "symmetry": "B1g", "area_percent_of_strongest": 1, "kinetic_energy_and_motion": "Mg 44%, O 41%; stretches Mg–O"}, {"frequency_cm-1": 467, "symmetry": "B3g", "area_percent_of_strongest": "<1", "kinetic_energy_and_motion": "O 70%, Mg 18%; bends SiO₄ groups"}, {"frequency_cm-1": 468, "symmetry": "B1g", "area_percent_of_strongest": "<1", "kinetic_energy_and_motion": "Mg 59%, O 28%; stretches Mg–O"}, {"frequency_cm-1": 478, "symmetry": "B2g", "area_percent_of_strongest": "<1", "kinetic_energy_and_motion": "O 50%, Mg 28%, F 18%; stretches Mg–O"}, {"frequency_cm-1": 479, "symmetry": "Ag", "area_percent_of_strongest": 4, "kinetic_energy_and_motion": "Mg 50%, O 43%"}, {"frequency_cm-1": 496, "symmetry": "B1g", "area_percent_of_strongest": 1, "kinetic_energy_and_motion": "Mg 54%, O 40%"}, {"frequency_cm-1": 500, "symmetry": "B2g", "area_percent_of_strongest": 1, "kinetic_energy_and_motion": "F 55%, Mg 25%, O 20%; stretches Mg–F"}, {"frequency_cm-1": 504, "symmetry": "B3g", "area_percent_of_strongest": "<1", "kinetic_energy_and_motion": "F 58%, Mg 24%, O 17%; stretches Mg–F"}, {"frequency_cm-1": 509, "symmetry": "B3g", "area_percent_of_strongest": 13, "kinetic_energy_and_motion": "O 74%, Mg 18%; stretches Si–O antisymmetrically"}, {"frequency_cm-1": 514, "symmetry": "Ag", "area_percent_of_strongest": 1, "kinetic_energy_and_motion": "F 59%, Mg 32%; stretches Mg–F"}, {"frequency_cm-1": 521, "symmetry": "B2g", "area_percent_of_strongest": 1, "kinetic_energy_and_motion": "O 81%"}, {"frequency_cm-1": 552, "symmetry": "B1g", "area_percent_of_strongest": "<1", "kinetic_energy_and_motion": "O 43%, F 38%, Mg 18%; stretches Mg–F"}, {"frequency_cm-1": 553, "symmetry": "B3g", "area_percent_of_strongest": "<1", "kinetic_energy_and_motion": "O 90%; bends SiO₆ groups"}, {"frequency_cm-1": 556, "symmetry": "Ag", "area_percent_of_strongest": 2, "kinetic_energy_and_motion": "O 72%, Si 19%; bends SiO₄ groups"}, {"frequency_cm-1": 558, "symmetry": "B1g", "area_percent_of_strongest": 3, "kinetic_energy_and_motion": "O 68%, Si 20%; bends SiO₄ groups"}, {"frequency_cm-1": 559, "symmetry": "B2g", "area_percent_of_strongest": 1, "kinetic_energy_and_motion": "O 88%; bends SiO₆ groups"}, {"frequency_cm-1": 578, "symmetry": "B2g", "area_percent_of_strongest": 11, "kinetic_energy_and_motion": "O 75%; bends SiO₄ groups"}, {"frequency_cm-1": 580, "symmetry": "Ag", "area_percent_of_strongest": 6, "kinetic_energy_and_motion": "O 83%; bends SiO₆ groups"}, {"frequency_cm-1": 580, "symmetry": "B1g", "area_percent_of_strongest": "<1", "kinetic_energy_and_motion": "O 66%, Si 15%; bends SiO₄ groups"}, {"frequency_cm-1": 611, "symmetry": "Ag", "area_percent_of_strongest": 5, "kinetic_energy_and_motion": "O 89%; bends SiO₆ groups"}, {"frequency_cm-1": 613, "symmetry": "B1g", "area_percent_of_strongest": "<1", "kinetic_energy_and_motion": "O 81%; bends SiO₆ groups"}, {"frequency_cm-1": 621, "symmetry": "Ag", "area_percent_of_strongest": 13, "kinetic_energy_and_motion": "O 88%; stretches Mg–O"}, {"frequency_cm-1": 621, "symmetry": "B3g", "area_percent_of_strongest": "<1", "kinetic_energy_and_motion": "O 75%, Mg 18%; stretches Mg–O"}, {"frequency_cm-1": 646, "symmetry": "B1g", "area_percent_of_strongest": 1, "kinetic_energy_and_motion": "O 84%; bends SiO₆ groups"}, {"frequency_cm-1": 692, "symmetry": "B1g", "area_percent_of_strongest": "<1", "kinetic_energy_and_motion": "O 91%; stretches Si–O symmetrically"}, {"frequency_cm-1": 692, "symmetry": "Ag", "area_percent_of_strongest": 100, "kinetic_energy_and_motion": "O 93%; stretches Si–O symmetrically"}, {"frequency_cm-1": 843, "symmetry": "Ag", "area_percent_of_strongest": 95, "kinetic_energy_and_motion": "O 82%; stretches Si–O"}, {"frequency_cm-1": 845, "symmetry": "B1g", "area_percent_of_strongest": 1, "kinetic_energy_and_motion": "O 92%; stretches Si–O"}, {"frequency_cm-1": 853, "symmetry": "B2g", "area_percent_of_strongest": 10, "kinetic_energy_and_motion": "O 59%, Si 40%; stretches Si–O antisymmetrically"}, {"frequency_cm-1": 856, "symmetry": "Ag", "area_percent_of_strongest": 70, "kinetic_energy_and_motion": "O 72%, Si 27%; stretches Si–O"}, {"frequency_cm-1": 859, "symmetry": "B3g", "area_percent_of_strongest": 5, "kinetic_energy_and_motion": "O 58%, Si 41%; stretches Si–O antisymmetrically"}, {"frequency_cm-1": 902, "symmetry": "B1g", "area_percent_of_strongest": 1, "kinetic_energy_and_motion": "O 63%, Si 33%; stretches Si–O antisymmetrically"}, {"frequency_cm-1": 965, "symmetry": "Ag", "area_percent_of_strongest": 44, "kinetic_energy_and_motion": "O 61%, Si 39%; stretches Si–O antisymmetrically"}, {"frequency_cm-1": 980, "symmetry": "B1g", "area_percent_of_strongest": 2, "kinetic_energy_and_motion": "O 59%, Si 39%; stretches Si–O antisymmetrically"}], "optical_modes_by_where_symmetry_allows_them": {"Raman": "24Ag + 24B1g + 21B2g + 21B3g", "infrared": "19B1u + 27B2u + 27B3u", "neither Raman nor infrared": "20Au"}, "mean_electronic_permittivity": 2.67}, "structure": {"cell": {"a": 5.031, "b": 13.944, "c": 8.629}, "sites": [["Mg", "4e", 0, 0, 0.3464], ["Mg", "4f", 0, 0.5, 0.3166], ["Mg", "4g", 0.3356, 0.1707, 0], ["Mg", "8h", 0.1519, 0.8244, 0.1797], ["Si", "2a", 0, 0, 0], ["Si", "4g", 0.0087, 0.3757, 0], ["O", "4g", 0.0074, 0.2563, 0], ["O", "4g", 0.2873, 0.5796, 0], ["O", "4g", 0.3076, 0.9192, 0], ["O", "8h", 0.1461, 0.0732, 0.1458], ["O", "8h", 0.1711, 0.4097, 0.1585], ["F", "8h", 0.0073, 0.2575, 0.3352]], "relaxed_in": "r²SCAN", "starting_structure": "a measured one from the Crystallography Open Database"}, "ground_state": {"method": "r²SCAN", "program": "dft", "energy_above_hull_meV_per_atom": 36, "magnetic_order": "none"}, "notes_on_the_results": {"notes": ["The line at 843 cm⁻¹ is 95% as strong as the strongest, so a small error could make them change places.", "In the vibration at 692 cm⁻¹, with the largest move of an atom taken as 0.1 Å, the first-order changes of length include 0.00 to +0.10 Å for Si–O (1.61 to 1.91 Å long, and changing most at 1.78) and −0.06 to +0.01 Å for Mg–O (2.03 to 2.19 Å long, and changing most at 2.19).", "For the three strongest lines, the sites with at least 15% of the kinetic energy are: O4 (77%) in the Ag line at 692 cm⁻¹; O5 (76%) in the Ag line at 843 cm⁻¹; O1 (58%) and Si2 (27%) in the Ag line at 856 cm⁻¹. An element's sites are numbered in the structure's order.", "A separate calculation of its harmonic spectrum, by frozen waves, found no imaginary mode at its own wavevectors."]}, "run_times": {"this_property": ["r²SCAN DFPT Γ-point phonons, permittivity and Born charges with their ground state (62 atoms, 16 k-points, further k-points of its own for the field's response): 3.5 min on 16 vCPUs (Intel Xeon).", "r²SCAN DFPT Raman tensors and χ⁽²⁾ with their ground state (62 atoms, 12 k-points, 30-point k-mesh for the density and further k-points of its own for the field's response): 8.4 min on 16 vCPUs (Intel Xeon).", "Together these used 3.2 vCPU-hours."]}}